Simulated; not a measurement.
{"formula": "KGd2CuMo4O16", "space_group": "C2/c", "property": "electric field gradients and quadrupole couplings", "method": {"name": "r²SCAN", "program": "dft", "known_error": "In our tests on 74 crystals, none a known magnet or with a U, 83 quadrupole couplings lay typically 10% from the measured ones, but small ones can be far off, and in four salts with nearly degenerate d orbitals Fe's Mössbauer splittings were mostly 1.6 to 3 times too large."}, "notes": ["The gradients are for atoms at rest. Vzz is the tensor's principal value of largest size. A coupling is the size of eQVzz/h, for the isotope's tabulated quadrupole moment Q (Stone, IAEA, INDC(NDS)-0833, 2021). A site's number counts its element's sites in the structure's order.", "Spin–orbit coupling is left out, which can move the gradients at and beside Gd. In our tests it moved some heavy elements' by next to nothing, and Bi's in Bi₂Se₃ by over half.", "The gradient at Gd is less sure than the known error says: in our tests on three metals, Gd's was 0.4 to 1.6 times the measured one.", "The gradients are those of the magnetic state, whose order, uneven filling of the orbitals or slight distortion can give a site a gradient or an asymmetry that the structure's symmetry forbids. Where it makes a site's atoms differ, the largest is given. An NQR line leaves out the hyperfine field of that order, which would split it.", "The remaining notes are on the crystal's structure and ground state.", "The gap in r²SCAN is typically 20 to 30% too narrow, by our tests.", "r²SCAN can choose the wrong magnetic order, or give one to a crystal that really has none."], "caution": "Some of these results are doubtful; see the notes after them.", "values": {"sites": {"K": {"Vzz_1e21_V_per_m2": -2.55, "asymmetry": 0.63, "isotope": "39K", "quadrupole_coupling_size_MHz": 3.71, "highest_NQR_line_MHz": 1.97}, "Gd": {"Vzz_1e21_V_per_m2": -4.98, "asymmetry": 0.54, "isotope": "155Gd", "quadrupole_coupling_size_MHz": 153, "highest_NQR_line_MHz": 80.0}, "Cu": {"Vzz_1e21_V_per_m2": 3.36, "asymmetry": 0.62, "Vzz_axis": "at 67° to its shortest bond (to O)", "isotope": "63Cu", "quadrupole_coupling_size_MHz": 17.9, "highest_NQR_line_MHz": 9.51}, "Mo1": {"Vzz_1e21_V_per_m2": -4.16, "asymmetry": 0.55, "isotope": "95Mo", "quadrupole_coupling_size_MHz": 2.21, "highest_NQR_line_MHz": 0.63}, "Mo2": {"Vzz_1e21_V_per_m2": -7.87, "asymmetry": 0.64, "isotope": "95Mo", "quadrupole_coupling_size_MHz": 4.18, "highest_NQR_line_MHz": 1.17}, "O1": {"Vzz_1e21_V_per_m2": 3.24, "asymmetry": 0.53, "isotope": "17O", "quadrupole_coupling_size_MHz": 2.01, "highest_NQR_line_MHz": 0.574}, "O2": {"Vzz_1e21_V_per_m2": -2.36, "asymmetry": 0.58, "isotope": "17O", "quadrupole_coupling_size_MHz": 1.46, "highest_NQR_line_MHz": 0.414}, "O3": {"Vzz_1e21_V_per_m2": 3.79, "asymmetry": 0.32, "isotope": "17O", "quadrupole_coupling_size_MHz": 2.35, "highest_NQR_line_MHz": 0.69}, "O4": {"Vzz_1e21_V_per_m2": 3.3, "asymmetry": 0.26, "isotope": "17O", "quadrupole_coupling_size_MHz": 2.04, "highest_NQR_line_MHz": 0.605}, "O5": {"Vzz_1e21_V_per_m2": 2.86, "asymmetry": 0.87, "isotope": "17O", "quadrupole_coupling_size_MHz": 1.77, "highest_NQR_line_MHz": 0.479}, "O6": {"Vzz_1e21_V_per_m2": 3.32, "asymmetry": 0.35, "isotope": "17O", "quadrupole_coupling_size_MHz": 2.06, "highest_NQR_line_MHz": 0.603}, "O7": {"Vzz_1e21_V_per_m2": 3.3, "asymmetry": 0.75, "isotope": "17O", "quadrupole_coupling_size_MHz": 2.04, "highest_NQR_line_MHz": 0.563}, "O8": {"Vzz_1e21_V_per_m2": 2.7, "asymmetry": 0.9, "isotope": "17O", "quadrupole_coupling_size_MHz": 1.67, "highest_NQR_line_MHz": 0.448}}}, "structure": {"cell": {"a": 5.269, "b": 12.674, "c": 19.434, "beta": 93.38}, "sites": [["K", "4e", 0, 0.0319, 0.25], ["Gd", "8f", 0.0006, 0.1467, 0.4674], ["Cu", "4e", 0, 0.3118, 0.25], ["Mo", "8f", 0.0105, 0.2558, 0.6484], ["Mo", "8f", 0.018, 0.4388, 0.0929], ["O", "8f", 0.1053, 0.41, 0.3277], ["O", "8f", 0.1261, 0.1372, 0.8283], ["O", "8f", 0.1584, 0.3327, 0.043], ["O", "8f", 0.1767, 0.2385, 0.5685], ["O", "8f", 0.2261, 0.4528, 0.6025], ["O", "8f", 0.2323, 0.2932, 0.715], ["O", "8f", 0.2432, 0.0197, 0.5385], ["O", "8f", 0.2441, 0.3473, 0.8671]], "relaxed_in": "r²SCAN", "starting_structure": "a measured one from the Crystallography Open Database"}, "ground_state": {"method": "r²SCAN", "program": "dft", "energy_above_hull_meV_per_atom": 0, "magnetic_order": "antiferromagnetic", "kind_of_order_is_decided_in_this_method": false}, "notes_on_the_results": {"notes": ["By Löwdin's projections, Cu's d orbitals hold 9.65 electrons, and dxy + dx²−y² − (dxz + dyz)/2 − dz² is −0.11, with z along the axis of Vzz. These counts move charge from anions to cations, so they compare only between sites with like neighbours, and to about 0.03 electron. A positive imbalance makes Vzz more positive, but uneven p orbitals, which aren't counted, often outweigh it.", "Where the asymmetry is near 1, Vzz's sign and axis say little.", "The remaining notes are on the crystal's structure and ground state.", "The magnetic order is undecided, since the lowest states are too close to rank with confidence."]}, "run_times": {"this_property": ["r²SCAN single point with electric field gradients (48 atoms, 75 k-points, spin-polarised): 3.4 min on 16 vCPUs (AMD EPYC).", "r²SCAN single point (48 atoms, 75 k-points, spin-polarised): 6.2 min on 16 vCPUs (AMD EPYC).", "Together these used 2.5 vCPU-hours."]}}